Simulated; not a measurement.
{"film": "amorphous TeO₂", "guest": "Ba", "charge": "+2", "method": "Plane-wave PAW DFT in our DFT code, at Γ, in fixed periodic cells with one added atom of the guest. Many starts were proposed by a learned potential, and r²SCAN found every structure here, with a cutoff of 330 eV, coarse grids and a held total spin. Energies are single points at those structures, with a free spin and the program's search for lower electronic states, in r²SCAN, r²SCAN+rVV10 and PBEsol at 570 eV, and in HSE06 and DD-PBE0 at 510 eV. (The cutoffs are smooth, and the program's warnings quote their upper ends, 10% higher.) Another method may prefer another site, spin or path than r²SCAN's. DD-PBE0 is PBE0 with 1/ε∞ of exact exchange, here 0.22. A full shell with a wide gap was tested for a magnetic state only in r²SCAN. There is no spin–orbit coupling, and no thermal or zero-point term. A cell's highest filled and lowest empty Kohn–Sham levels are given where they lie at the guest, shifted for its images, which can put them outside the gap.", "cells": "The film is modelled by 6 periodic cells, with no surface, which were chosen from 8 for a low energy and a wide gap. First the learned potential PET-MAD-S 1.6 quenched them from the melt at a median rate of about 50 K/ps, with springs to keep hot anions from pairing. r²SCAN, in an earlier build of our DFT code, then aged each by keeping whichever of over 100 local disturbances lowered it, and r²SCAN+rVV10 relaxed it to zero stress. This record uses 2 of them.", "check_against_measurements": "This film and charge haven't been checked. In the method's main check, which it missed, singly charged ions' barriers in SiO₂ and As₂Se₃ were about a quarter too low. Six looser comparisons were from 56% too low to 31% too high, and four disputed or doubtful measurements were missed by factors of 2 to 9.", "known_errors": "Cells' barriers scatter by a median 21% of their mean. A missed chain leaves a barrier too high, and a missed site too low. Searched twice as hard from another seed, 11 barriers under 2.8 eV moved by a mean of 7% (37% at worst). Higher ones are usually too high: 11 moved by a mean of 12% (39% at worst), mostly downwards. The RPA, at r²SCAN's structures, differed from 113 full shells' barriers by a mean of 4%, and VASP's r²SCAN from 14 barriers by 1%. In cells four times as large, 9 barriers at charge +1 moved by a mean of 1.4%, and 3 other saddles weren't found again. Real films have rarer and deeper traps, and other defects, than a few small cells do.", "film_alone": {"atoms_in_a_cell": {"O": 68, "Te": 34}, "density_g_per_cm3": 5.61, "r²SCAN_permittivity_at_Γ_as_a_median_of_three_cells": {"static": 24.56, "optical": 4.49}, "gap_at_Γ_eV": {"r²SCAN": 3.12, "r²SCAN+rVV10": 3.09, "PBEsol": 2.74, "HSE06": 3.91, "DD-PBE0": 4.42}}, "definitions": "A cell's barrier is the highest top on the lowest chain of hops found that takes the guest from its lowest site to a site at least 10 Å away, and counts from the lowest site. The search, in r²SCAN, pulled the guest from the low sites in many directions, ran elastic bands between some of them, converged the saddles that mattered, and relaxed to both sides of each. The other methods were run only at the first site and r²SCAN's one or two highest tops, so they can miss their own highest. It's that atom's own barrier, with no field and no other defect. The charge is the whole cell's, and the barrier has no correction for its images. The film's strain energy is that of its atoms as they stand, with the guest taken away, over the untouched film. Its lasting change compares the last site with the first, each emptied and relaxed. Two of the film's atoms count as bonded up to 0.33 Å over their covalent radii's sum, unless both are Si, Ge, B or P and they share two or more N, O or C neighbours. A bond is listed as broken or made only if their distance also changes by over 0.5 Å, and a metal's contacts with metals, Si or Ge aren't listed.", "this_charge's_mean_energy_over_the_stablest_at_mid-gap_eV": {"r²SCAN": 0.0, "HSE06": 0.0}, "mean_barrier_eV": {"r²SCAN": 2.53, "r²SCAN+rVV10": 2.56, "PBEsol": 2.1, "HSE06": 2.34, "DD-PBE0": 2.36}, "methods_spread_percent_of_r²SCAN's": 18, "methods_agree_on_the_cells'_order": true, "rates": {"about": "log₁₀ of the rate a second of such a move, from each method's mean barrier, with an assumed prefactor of 10¹³ a second, no field, and the film and the charge unchanged. An error of 0.2 eV is 1.5 powers of ten at 400 °C.", "100 °C": {"r²SCAN": -21.2, "r²SCAN+rVV10": -21.6, "PBEsol": -15.4, "HSE06": -18.6, "DD-PBE0": -18.9, "r²SCAN's_slowest_and_fastest_cells": [-24.1, -18.4]}, "400 °C": {"r²SCAN": -5.9, "r²SCAN+rVV10": -6.2, "PBEsol": -2.7, "HSE06": -4.5, "DD-PBE0": -4.7, "r²SCAN's_slowest_and_fastest_cells": [-7.6, -4.4]}}, "by_cell": {"cell 1": {"search": "11 paths that a learned potential proposed, 198 pulls (66 of them drawing together atoms of the film that had lost a bond) and 8 bands met 122 sites and 42 converged saddles, in 12,421 force calls, of which the last 3,883 gained little or nothing.", "barrier_eV": {"r²SCAN": 2.32, "r²SCAN+rVV10": 2.37, "PBEsol": 1.62, "HSE06": 2.05, "DD-PBE0": 2.08}, "r²SCAN": {"lowest_site": {"film's_bonds_changed": {"broken": {"Te–O": 2}}, "neighbours_Å": "O 2.50, O 2.64, O 2.71, O 2.83, O 2.85, O 2.87, O 2.90, O 2.95, O 3.27, Te 3.67", "guest's_Bader_charge_e": 1.64, "cell's_moment_μB": 0, "film's_strain_energy_eV": 1.78, "atoms_within_3.6_Å_of_the_guest_xyz": "O 1.67 -0.16 1.86; O 1.55 2.09 0.47; O -2.35 -1.03 0.88; O 2.29 0.45 -1.61; O -2.17 0.07 -1.85; O -1.24 0.83 2.45; O 0.23 -2.43 1.56; O 1.83 -2.08 -1.01; Te -1.18 -1.44 -2.61; O 0.76 2.43 -2.06"}, "highest_top": {"distance_from_the_lowest_site_Å": 4.3, "film's_bonds_changed_since_then": {"broken": {"Te–O": 3}, "made": {"Te–O": 5}}, "neighbours_Å": "O 2.41, O 2.58, O 2.60, O 2.65, O 2.69, O 3.19, O 3.36", "guest's_Bader_charge_e": 1.6, "cell's_moment_μB": 0, "film's_strain_energy_eV": 3.35, "atoms_within_3.6_Å_of_the_guest_xyz": "O 0.31 1.89 -1.47; O -1.70 0.79 1.77; O -1.10 -1.03 -2.12; O 0.92 -2.37 0.72; O 0.63 1.97 1.73; O 2.90 -0.69 1.13; Te 1.61 -1.51 2.40; Te 0.21 -0.48 -3.29; O -3.28 -0.69 0.19; O -2.30 1.83 -1.79; Te -1.04 3.14 -1.12"}, "hops": [{"top_eV": 0.49, "neighbours_at_the_top_Å": "O 2.57, O 2.68, O 2.70, O 2.75, O 2.76, O 2.80, O 2.96, O 3.10, O 3.35, Te 3.57", "next_site_eV": 0.25, "neighbours_there_Å": "O 2.53, O 2.70, O 2.73, O 2.74, O 2.79, O 2.82, O 2.98, O 3.01, O 3.31, Te 3.53", "guest_moves_Å": 0.3, "film's_largest_move_Å": 1.6, "lesser_sites_passed": 1}, {"top_eV": 1.91, "neighbours_at_the_top_Å": "O 2.57, O 2.64, O 2.65, O 2.66, O 3.03, O 3.15", "next_site_eV": 1.33, "neighbours_there_Å": "O 2.54, O 2.61, O 2.79, O 2.81, O 2.84, O 2.86, O 2.86, Te 3.27", "guest_moves_Å": 4.5, "film's_largest_move_Å": 0.9, "lesser_sites_passed": 2}, {"top_eV": 2.32, "neighbours_at_the_top_Å": "O 2.41, O 2.58, O 2.60, O 2.65, O 2.69, O 3.19, O 3.36", "next_site_eV": 1.35, "neighbours_there_Å": "O 2.53, O 2.55, O 2.58, O 2.65, O 2.65, O 2.73", "guest_moves_Å": 3.6, "film's_largest_move_Å": 1.7, "lesser_sites_passed": 2}, {"top_eV": 1.76, "neighbours_at_the_top_Å": "O 2.52, O 2.55, O 2.60, O 2.61, O 2.64, O 2.75", "next_site_eV": 1.55, "neighbours_there_Å": "O 2.49, O 2.56, O 2.58, O 2.65, O 2.68, O 2.85", "guest_moves_Å": 0.3, "film's_largest_move_Å": 2.5}, {"top_eV": 2.09, "neighbours_at_the_top_Å": "O 2.55, O 2.58, O 2.60, O 2.66, O 2.69, O 2.94", "next_site_eV": 0.51, "neighbours_there_Å": "O 2.58, O 2.65, O 2.74, O 2.87, O 2.90, O 2.90, O 2.94, O 2.96, O 3.01, Te 3.47", "guest_moves_Å": 3.8, "film's_largest_move_Å": 2.6, "lesser_sites_passed": 1}, {"top_eV": 1.35, "neighbours_at_the_top_Å": "O 2.53, O 2.60, O 2.85, O 2.90, O 3.10, O 3.10", "next_site_eV": 0.88, "neighbours_there_Å": "O 2.53, O 2.58, O 2.72, O 2.85, O 2.93, O 2.99, O 3.03, O 3.18", "guest_moves_Å": 2.2, "film's_largest_move_Å": 1.6}], "film's_bonds_changed_at_the_end": {"broken": {"Te–O": 4}, "made": {"Te–O": 5}}, "lasting_change_in_the_film_eV": 0.11}}, "cell 2": {"search": "10 paths that a learned potential proposed, 291 pulls (88 of them drawing together atoms of the film that had lost a bond) and 8 bands met 142 sites and 40 converged saddles, in 17,135 force calls, of which the last 3,760 gained little or nothing. It had gone on from a lower site that was found after it first ended.", "barrier_eV": {"r²SCAN": 2.75, "r²SCAN+rVV10": 2.75, "PBEsol": 2.58, "HSE06": 2.64, "DD-PBE0": 2.65}, "r²SCAN": {"lowest_site": {"film's_bonds_changed": {"broken": {"Te–O": 2}, "made": {"Te–O": 1}}, "neighbours_Å": "O 2.72, O 2.73, O 2.74, O 2.84, O 2.91, O 2.92, O 2.92, O 3.02, O 3.25, O 3.26, Te 3.88", "guest's_Bader_charge_e": 1.66, "cell's_moment_μB": 0, "film's_strain_energy_eV": 2.0, "atoms_within_3.6_Å_of_the_guest_xyz": "O 2.18 1.62 -0.01; O 0.82 0.30 -2.58; O 0.68 -2.57 0.68; O -1.06 1.88 -1.85; O 0.37 -2.06 -2.03; O 2.68 -1.15 -0.11; O -1.52 2.37 0.78; O 1.63 -0.74 2.43; O -1.35 -1.79 2.36; O -2.66 0.32 1.85; Te 2.37 -2.19 1.48"}, "highest_top": {"distance_from_the_lowest_site_Å": 2.8, "film's_bonds_changed_since_then": {"broken": {"Te–O": 3}, "made": {"Te–O": 2}}, "neighbours_Å": "O 2.48, O 2.51, O 2.56, O 2.75, O 2.76, O 2.82, Te 3.30, O 3.34", "guest's_Bader_charge_e": 1.62, "cell's_moment_μB": 0, "film's_strain_energy_eV": 3.83, "atoms_within_3.6_Å_of_the_guest_xyz": "O -1.51 -1.96 -0.22; O 1.35 2.06 0.53; O 2.50 -0.20 -0.53; O 0.78 -1.79 -1.93; O -2.56 0.60 -0.83; O -2.02 0.66 1.85; Te -1.48 2.94 -0.16; O 0.95 -3.18 0.32; Te -3.37 -0.76 0.17; Te -0.48 -3.31 -0.97; O -1.14 2.58 -2.08; Te 2.65 -1.75 -1.58; Te 3.11 1.59 0.60"}, "hops": [{"top_eV": 2.75, "neighbours_at_the_top_Å": "O 2.48, O 2.51, O 2.56, O 2.75, O 2.76, O 2.82, Te 3.30, O 3.34", "next_site_eV": 1.93, "neighbours_there_Å": "O 2.60, O 2.61, O 2.63, O 2.64, O 2.85, O 2.90, O 2.93, Te 3.27, Te 3.52", "guest_moves_Å": 5.4, "film's_largest_move_Å": 1.8, "lesser_sites_passed": 5}, {"top_eV": 2.22, "neighbours_at_the_top_Å": "O 2.58, O 2.59, O 2.62, O 2.72, O 2.91, O 2.94, O 3.00, O 3.13, Te 3.51", "next_site_eV": 1.49, "neighbours_there_Å": "O 2.57, O 2.60, O 2.61, O 2.65, O 2.98, O 2.98, O 3.01, O 3.10, Te 3.51", "guest_moves_Å": 0.1, "film's_largest_move_Å": 2.0, "lesser_sites_passed": 1}, {"top_eV": 1.71, "neighbours_at_the_top_Å": "O 2.53, O 2.60, O 2.70, O 2.75, O 2.79, O 2.82, O 2.97, O 3.18, Te 3.25", "next_site_eV": 1.45, "neighbours_there_Å": "O 2.55, O 2.55, O 2.63, O 2.69, O 2.72, O 2.86, O 2.92, Te 3.26, O 3.34, O 3.40", "guest_moves_Å": 0.5, "film's_largest_move_Å": 1.7}, {"top_eV": 2.39, "neighbours_at_the_top_Å": "O 2.44, O 2.52, O 2.53, O 2.65, O 2.79, O 3.22", "next_site_eV": 0.92, "neighbours_there_Å": "O 2.63, O 2.65, O 2.69, O 2.71, O 2.71, O 2.72, O 2.83, O 3.06, O 3.23, O 3.28", "guest_moves_Å": 3.5, "film's_largest_move_Å": 1.6}, {"top_eV": 2.09, "neighbours_at_the_top_Å": "O 2.55, O 2.60, O 2.69, O 2.72, O 2.73, O 3.00, Te 3.08, O 3.16", "next_site_eV": 2.08, "neighbours_there_Å": "O 2.52, O 2.60, O 2.68, O 2.76, O 2.80, O 3.03, O 3.07, Te 3.08", "guest_moves_Å": 2.4, "film's_largest_move_Å": 1.7, "lesser_sites_passed": 2}], "film's_bonds_changed_at_the_end": {"broken": {"Te–O": 5}, "made": {"Te–O": 3}}, "lasting_change_in_the_film_eV": -0.53}}}, "run_times": ["further relaxations at one charge, in r²SCAN at the searches' cutoff, in our DFT code, 2 runs (103 atoms): 77 to 79 s each on one H100.", "a stretch of the search for hops, in r²SCAN at the searches' cutoff, in our DFT code, 6 runs (103 atoms): 299 to 576 s each on one H100.", "searches for saddles and their ends with a learned potential, and not DFT, 6 runs (103 atoms): 266 to 987 s each on one shared H100.", "saddles from proposed paths, in r²SCAN at the searches' cutoff, in our DFT code, 3 runs (103 atoms): 75 to 286 s each on one H100.", "single points in r²SCAN, with the search for lower states, in our DFT code, 9 runs (102 to 103 atoms): 150 to 520 s each on 8 vCPUs (AMD EPYC 9755).", "single points in r²SCAN, then r²SCAN+rVV10, then PBEsol, with the search for lower states, in our DFT code, 4 runs (103 atoms): 94 to 205 s each on 8 vCPUs (AMD EPYC 9755).", "single points in HSE06, then DD-PBE0, with the search for lower states, in our DFT code, 4 runs (103 atoms): 15 to 30 s each on one H100.", "relaxations of the film with the guest taken out, in r²SCAN at the searches' cutoff, in our DFT code, 3 runs (102 atoms): 537 to 919 s each on 4 vCPUs (AMD EPYC 9755)."]}